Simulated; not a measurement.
{"series": "Capture at the levels of Sn_Al in wurtzite AlN", "what_changes": "the charge", "about": "These values are gathered from the members' own records, and the series may have further members that aren't given here. A pair of members is compared in the methods that have both. The methods disagree on it if two put it in opposite orders, each by more than any stated margin, and it's otherwise too close to tell if one is within that margin. Signs are counted likewise. A percentage is null where the mean size is within the margin. Agreement between methods doesn't show that they're right.", "quantities": [{"quantity": "the level above the valence band, in eV", "methods_and_checks": ["DFT, in supercells of 120 to 224 sites, with the screened hybrid HSE06, r²SCAN with 1/ε∞ of exact exchange (DD-r²SCAN), the middle-range hybrid HISS and plain r²SCAN. Each has its own band edges and its own curves, along the line between the two charges' minima. A small v is a vacancy. HSE06's levels passed their lab check, missing 55 measured ones, mostly in Si, Ge and GaN, by 0.13 eV on average (10% of the gap), while HISS's and r²SCAN's failed it. HSE06's differences within a host missed by 0.14 eV, nearly their own mean size, its only three in oxides were about 0.4 eV too shallow, and no gate oxide or silicon nitride was checked."], "members": [{"member": "(+1/0)", "note": "0 is never the stable charge.", "HSE06": 4.7, "DD-r²SCAN": 5.24, "HISS": 5.37, "r²SCAN": 4.04}, {"member": "(0/-1)", "note": "0 is never the stable charge. Its own record has further notes.", "HSE06": 4.33, "DD-r²SCAN": 4.93, "HISS": 4.89, "r²SCAN": 3.81}], "agreement": {"margin": 0.03, "all methods": {"on_each_member's_sign": {"agree": 2, "disagree": 0}, "on_each_pair's_order": {"agree": 1, "disagree": 0}}, "DD-r²SCAN against HSE06": {"on_each_member's_sign": {"agree": 2, "disagree": 0}, "on_each_pair's_order": {"agree": 1, "disagree": 0}, "mean_difference": 0.57, "mean_absolute_difference_as_percent_of_the_mean_size": 12.6, "mean_absolute_difference_in_changes_between_members_as_percent_of_their_mean_size": 16.2}, "HISS against HSE06": {"on_each_member's_sign": {"agree": 2, "disagree": 0}, "on_each_pair's_order": {"agree": 1, "disagree": 0}, "mean_difference": 0.615, "mean_absolute_difference_as_percent_of_the_mean_size": 13.6, "mean_absolute_difference_in_changes_between_members_as_percent_of_their_mean_size": 29.7}, "r²SCAN against HSE06": {"on_each_member's_sign": {"agree": 2, "disagree": 0}, "on_each_pair's_order": {"agree": 1, "disagree": 0}, "mean_difference": -0.59, "mean_absolute_difference_as_percent_of_the_mean_size": 13.1, "mean_absolute_difference_in_changes_between_members_as_percent_of_their_mean_size": 37.8}}}, {"quantity": "the mean of the two charges' relaxation energies, in eV", "methods_and_checks": ["DFT, in supercells of 120 to 224 sites, with the screened hybrid HSE06, r²SCAN with 1/ε∞ of exact exchange (DD-r²SCAN), the middle-range hybrid HISS and plain r²SCAN. Each has its own band edges and its own curves, along the line between the two charges' minima. A small v is a vacancy. These missed their lab check: 20 in HSE06, mostly in GaN, were too large by 0.17 eV on average (53% of their mean), as an offset and not a factor, though changes within a host were good to 28%."], "members": [{"member": "(+1/0)", "note": "0 is never the stable charge.", "HSE06": 1.01, "DD-r²SCAN": 1.14, "HISS": 1.19, "r²SCAN": 0.99}, {"member": "(0/-1)", "note": "0 is never the stable charge. Its own record has further notes.", "HSE06": 1.31, "DD-r²SCAN": 1.41, "HISS": 1.49, "r²SCAN": 1.24}], "agreement": {"margin": 0.03, "all methods": {"on_each_member's_sign": {"agree": 2, "disagree": 0}, "on_each_pair's_order": {"agree": 1, "disagree": 0}}, "DD-r²SCAN against HSE06": {"on_each_member's_sign": {"agree": 2, "disagree": 0}, "on_each_pair's_order": {"agree": 1, "disagree": 0}, "mean_difference": 0.115, "mean_absolute_difference_as_percent_of_the_mean_size": 9.9, "mean_absolute_difference_in_changes_between_members_as_percent_of_their_mean_size": 10.0}, "HISS against HSE06": {"on_each_member's_sign": {"agree": 2, "disagree": 0}, "on_each_pair's_order": {"agree": 1, "disagree": 0}, "mean_difference": 0.18, "mean_absolute_difference_as_percent_of_the_mean_size": 15.5, "mean_absolute_difference_in_changes_between_members_as_percent_of_their_mean_size": 0.0}, "r²SCAN against HSE06": {"on_each_member's_sign": {"agree": 2, "disagree": 0}, "on_each_pair's_order": {"agree": 1, "disagree": 0}, "mean_difference": -0.045, "mean_absolute_difference_as_percent_of_the_mean_size": 3.9, "mean_absolute_difference_in_changes_between_members_as_percent_of_their_mean_size": 16.7}}}, {"quantity": "the classical barrier to capturing an electron, in eV, where the level is in the gap and the curves give one under 2.5", "methods_and_checks": ["DFT, in supercells of 120 to 224 sites, with the screened hybrid HSE06, r²SCAN with 1/ε∞ of exact exchange (DD-r²SCAN), the middle-range hybrid HISS and plain r²SCAN. Each has its own band edges and its own curves, along the line between the two charges' minima. A small v is a vacancy. These missed their lab check: half of 16 in HSE06 were 0.12 to 2.3 eV where the measured activation energy is under 0.09, so a high one doesn't show that the real capture is slow."], "members": [{"member": "(+1/0)", "note": "0 is never the stable charge. HSE06's, DD-r²SCAN's and HISS's rest on an extended curve.", "HSE06": 0.0, "DD-r²SCAN": 0.09, "HISS": 0.02, "r²SCAN": 0.0}, {"member": "(0/-1)", "note": "0 is never the stable charge. Its own record has further notes.", "HSE06": 0.0, "DD-r²SCAN": 0.04, "HISS": 0.01, "r²SCAN": 0.01}], "agreement": {"margin": 0.03, "all methods": {"on_each_member's_sign": {"agree": 0, "disagree": 0, "too_close_to_tell": 2}, "on_each_pair's_order": {"agree": 0, "disagree": 0, "too_close_to_tell": 1}}, "DD-r²SCAN against HSE06": {"on_each_member's_sign": {"agree": 0, "disagree": 0, "too_close_to_tell": 2}, "on_each_pair's_order": {"agree": 0, "disagree": 0, "too_close_to_tell": 1}, "mean_difference": 0.065, "mean_absolute_difference_as_percent_of_the_mean_size": null, "mean_absolute_difference_in_changes_between_members_as_percent_of_their_mean_size": null}, "HISS against HSE06": {"on_each_member's_sign": {"agree": 0, "disagree": 0, "too_close_to_tell": 2}, "on_each_pair's_order": {"agree": 0, "disagree": 0, "too_close_to_tell": 1}, "mean_difference": 0.015, "mean_absolute_difference_as_percent_of_the_mean_size": null, "mean_absolute_difference_in_changes_between_members_as_percent_of_their_mean_size": null}, "r²SCAN against HSE06": {"on_each_member's_sign": {"agree": 0, "disagree": 0, "too_close_to_tell": 2}, "on_each_pair's_order": {"agree": 0, "disagree": 0, "too_close_to_tell": 1}, "mean_difference": 0.005, "mean_absolute_difference_as_percent_of_the_mean_size": null, "mean_absolute_difference_in_changes_between_members_as_percent_of_their_mean_size": null}}}]}